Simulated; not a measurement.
{"formula": "C9H10N4O2S", "space_group": "P-1", "property": "orbital make-up of the electronic states", "method": {"name": "r²SCAN+rVV10, with Löwdin's projections of the states", "program": "our DFT code", "known_error": "In our tests on 61 crystals, our DFT code and VASP agreed within 0.05 eV on a centre and 1 point on a share nine times in ten, but another choice of orbitals often changes a share by 10 to 60% of itself, and typically moves a centre by 0.1 eV, or by 0.3 for an early metal's d and 0.7 for a metal's p."}, "notes": ["Our DFT code projects the states on free atoms' orbitals, made orthogonal by Löwdin's method, and our own script averages over energy, so counts and shares are approximate.", "A shell's centre is the mean energy of the middle 80% of its filled states, over all its element's atoms, and its marks are the means around their 10% and 90% points. Its count includes its share of the bonds, so a formally empty shell has one too.", "Energies are from the valence-band top, and states are counted down to −12 eV. A shell may have gaps between its marks, so its centre is a mean and needn't be a level. Weight in a distant band can pull a mark far out, and the centre too.", "The shares of the highest filled and the lowest empty state are means over any states that are degenerate with them. Those within 0.3 eV can differ, since a flatter band nearby can outweigh that state.", "The rest of the states lies in shells that aren't named, such as most elements' outer s, or in no orbital, as between the atoms."], "caution": "Some of these results are doubtful; see the notes after them.", "structure": {"cell": {"a": 7.315, "b": 9.193, "c": 8.997, "alpha": 62.19, "beta": 73.93, "gamma": 68.46}, "sites": [["C", "2i", 0.1312, 0.2269, 0.4784], ["C", "2i", 0.1684, 0.1964, 0.9119], ["C", "2i", 0.1919, 0.4891, 0.8283], ["C", "2i", 0.2067, 0.0247, 0.0169], ["C", "2i", 0.229, 0.3069, 0.9435], ["C", "2i", 0.3063, 0.5942, 0.8287], ["C", "2i", 0.302, 0.9617, 0.1578], ["C", "2i", 0.3296, 0.2383, 0.0841], ["C", "2i", 0.3655, 0.0663, 0.1926], ["H", "2i", 0.0752, 0.8008, 0.612], ["H", "2i", 0.0951, 0.2459, 0.8019], ["H", "2i", 0.1671, 0.9386, 0.9891], ["H", "2i", 0.1843, 0.461, 0.3759], ["H", "2i", 0.3424, 0.6846, 0.7004], ["H", "2i", 0.2215, 0.6676, 0.9053], ["H", "2i", 0.3321, 0.2956, 0.5293], ["H", "2i", 0.3774, 0.32, 0.1123], ["H", "2i", 0.4419, 0.0148, 0.3014], ["H", "2i", 0.4457, 0.5128, 0.879], ["O", "2i", 0.2683, 0.6947, 0.2396], ["O", "2i", 0.4242, 0.7238, 0.3919], ["N", "2i", 0.0148, 0.7122, 0.62], ["N", "2i", 0.0577, 0.547, 0.7305], ["N", "2i", 0.2231, 0.3368, 0.4585], ["N", "2i", 0.3344, 0.7826, 0.2697], ["S", "2i", 0.1881, 0.0202, 0.617]], "relaxed_in": "r²SCAN+rVV10", "starting_structure": "a measured one from the Crystallography Open Database"}, "values": {"filled_shells": {"C 2p": {"electrons_per_atom": 2.7, "centre_eV": -5.41, "lower_mark_eV": -9.7, "upper_mark_eV": -1.9}, "H 1s": {"electrons_per_atom": 0.6, "centre_eV": -6.55, "lower_mark_eV": -10.6, "upper_mark_eV": -3.7}, "O 2p": {"electrons_per_atom": 4.4, "centre_eV": -4.29, "lower_mark_eV": -9.1, "upper_mark_eV": -2.1}, "N 2p": {"electrons_per_atom": 3.2, "centre_eV": -6.33, "lower_mark_eV": -10.5, "upper_mark_eV": -1.4}, "S 3p": {"electrons_per_atom": 4.4, "centre_eV": -1.29, "lower_mark_eV": -4.8, "upper_mark_eV": -0.1}}, "shares_within_0.3_eV_of_the_valence_band_top_percent": {"S 3p": 71, "N 2p": 13, "C 2p": 11, "O 2p": 1, "H 1s": 1, "the rest": 2}, "shares_within_0.3_eV_of_the_conduction_band_bottom_percent": {"O 2p": 36, "N 2p": 31, "C 2p": 28, "S 3p": 2, "H 1s": 1, "the rest": 3}, "shares_of_the_highest_filled_state_percent": {"S 3p": 59, "N 2p": 19, "C 2p": 17, "O 2p": 2, "H 1s": 1, "the rest": 1}, "shares_of_the_lowest_empty_state_percent": {"O 2p": 36, "C 2p": 29, "N 2p": 28, "S 3p": 3, "H 1s": 1, "the rest": 3}}, "ground_state": {"method": "r²SCAN+rVV10", "program": "our DFT code", "energy_above_hull_meV_per_atom": 324, "magnetic_order": "none"}, "notes_on_the_results": {"notes": ["What a shell has below the lowest energy that is counted, as in the 2s bands of N, O and F, is left out, so its count can be short. That limit may run through a band here, so the marks and centres of H 1s and N 2p may depend on it.", "The remaining notes are on the crystal's structure and ground state.", "Its volume ends 8% smaller than in the measured structure from which it began. The calculation leaves out thermal and zero-point expansion.", "In our tests on crystals of molecules, so narrow a gap in r²SCAN+rVV10 was typically 25 to 40% narrower than HSE06's, which may itself be too narrow."]}, "run_times": {"this_property": ["Our DFT code, r²SCAN+rVV10 single point with density of states (52 atoms, 4×4×4 k-mesh, 441-point k-mesh for the density of states): 85 s on 16 vCPUs (AMD EPYC)."]}}